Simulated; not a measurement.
{"formula": "Na2NpF6", "space_group": "P321", "property": "magnetic ground state among collinear orders", "method": {"name": "r²SCAN+U (U = 1 eV on Np)", "program": "dft", "known_error": "Our tests don't give its error for the magnetic order of a compound of Np or Pu, and it can choose the wrong order, or give one to a crystal that really has none."}, "notes": ["The moments are spins alone, and a site's is that within a sphere whose radius is about 0.4 of its atom's shortest bond.", "The values with spin–orbit coupling rest on a further run, with no atom moved and the spins started along c. All the others leave it out. A small change in an actinide's spin doesn't show that the coupling matters little.", "The moments on neptunium are the spins alone, without the orbital moment, which opposes the spin and is usually as large or larger. The real moments on neptunium, and their order, may be quite different, or they may vanish."], "caution": "Some of these results are doubtful; see the notes after them.", "structure": {"cell": {"a": 5.926, "c": 3.7}, "sites": [["Na", "2d", "1/3", "2/3", 0.4445], ["Np", "1a", 0, 0, 0], ["F", "3e", 0.6241, 0, 0], ["F", "3f", 0.2498, 0, 0.5]], "relaxed_in": "r²SCAN+U (U = 1 eV on Np)", "starting_structure": "a calculated one from the Alexandria database"}, "values": {"magnetic_order": "antiferromagnetic", "kind_of_order_is_decided_in_this_method": true, "net_moment_μB_per_formula_unit": 0.0, "site_moments_μB": {"Np": [2.59, -2.59]}, "with_spin_orbit": {"sizes_of_spin_moments_μB": {"Np": 2.47}}, "without_it_on_the_same_k_points": {"sizes_of_spin_moments_μB": {"Np": 2.59}}, "list_of_orders": [{"order": "the ground state's order (spins opposed in all of the Np–Np pairs at 3.70 Å, none at 5.88 Å and all at 5.95 Å)", "energy_meV_per_magnetic_atom": -0.7}, {"order": "spins opposed in all of the Np–Np pairs at 3.70 Å, none at 5.88 Å and none at 5.95 Å", "energy_meV_per_magnetic_atom": -0.7}, {"order": "spins opposed in all of the Np–Np pairs at 3.70 Å, all at 5.88 Å and half at 5.95 Å", "energy_meV_per_magnetic_atom": -0.7}, {"order": "spins opposed in half of the Np–Np pairs at 3.70 Å, none at 5.88 Å and half at 5.95 Å", "energy_meV_per_magnetic_atom": -0.3}, {"order": "parallel spins", "energy_meV_per_magnetic_atom": 0}]}, "ground_state": {"method": "r²SCAN+U", "program": "dft", "energy_above_hull_meV_per_atom": 0}, "notes_on_the_results": {"notes": ["By their coarse meshes of k-points, the list's energies can be several meV off.", "The lowest orders that were compared lie within 1 meV per magnetic atom of each other, so in this method the crystal would order only below about 10 K, if at all, unless other pairs of spins couple more strongly.", "Spins are opposed in all of the Np–Np pairs at 3.70 Å. The spins form alternating (011) layers, 3.0 Å apart.", "This is the lowest state found from eight collinear starts. The list's distances and energies, per Np, are from rougher runs with fewer k-points, on the structure relaxed from parallel spins. With the full k-points, and relaxed only where that promised a gain, this state lies 0.7 meV per Np below parallel spins. Relaxing this order promised next to no gain, so its structure is the one to which the parallel start relaxed. The list leaves out further states, from 0.0 up.", "An order of the f orbitals strains the crystal by up to 0.8% and shifts atoms by up to 0.03 Å, which is averaged out in the structure that is given. Before that averaging, Np has 9 F (1 at 2.20, 2 at 2.24 and 6 at 2.37 Å).", "The electrons with a U may settle in several states, and this is the lowest that a search found in this cell. The orbitals with a U have less symmetry than the starting structure, and the atoms were free to follow. A run that starts from free atoms' orbitals, with high parallel spins, ends instead in a metal. That lies 66 meV per atom above the lowest state that a search of the orbitals finds, with both on a starting guess that a learned potential had relaxed and DFT hadn't."]}}